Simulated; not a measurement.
{"formula": "Ba2In2O5", "space_group": "Pmm2", "property": "dielectric response", "method": {"name": "r²SCAN perturbation theory, at 0 K", "program": "dft", "known_error": "In our tests against measurements, in r²SCAN, electronic permittivities of main-group and closed-shell compounds were typically 4% too high (65 crystals), and static ones under 20 were 4% off (85, mostly measured at room temperature)."}, "notes": ["In our tests on crystals that have gaps under 1.5 eV and no Pb or Bi, the electronic permittivity was up to 40% off.", "The indices and the reflectance, at normal incidence, hold well below the gap and above the vibrations, and the polarisability is by Clausius and Mossotti's relation. A single permittivity is a mean over directions, and the single index and the reflectance follow from the mean electronic permittivity. The principal indices are listed lowest first, and the birefringence is their spread.", "Tensors have x along a and y in the plane of a and b, and a Born tensor is that of the atom at its site's listed position, with a row for each direction of the field. An element's sites are numbered in the structure's order.", "The listed frequencies are harmonic, at Γ and transverse, with each degenerate set given once. Stability away from Γ wasn't calculated.", "The static permittivity is for a cell that keeps its shape, so it leaves out any part from a piezoelectric strain.", "The remaining notes are on the crystal's structure and ground state.", "The gap of an oxide of Zn, Cd, In or tetravalent Sn in r²SCAN is often half the real one."], "caution": "Some of these results are doubtful; see the notes after them.", "structure": {"cell": {"a": 4.12, "b": 8.627, "c": 4.253}, "sites": [["Ba", "2g", 0, 0.2176, 0], ["In", "1c", 0.5, 0, 0.4905], ["In", "1d", 0.5, 0.5, 0.5727], ["O", "1a", 0, 0, 0.5058], ["O", "1b", 0, 0.5, 0.7631], ["O", "1c", 0.5, 0, 0.9905], ["O", "2h", 0.5, 0.2723, 0.4477]], "relaxed_in": "r²SCAN", "starting_structure": "a calculated one from the Alexandria database"}, "values": {"static_permittivity": 16.4, "electronic_permittivity": 4.39, "ionic_permittivity": 12.0, "refractive_index": 2.1, "principal_refractive_indices": [2.02, 2.116, 2.15], "birefringence": 0.13, "reflectance_below_the_gap": 0.125, "electronic_polarisability_Å3_per_formula_unit": 19.1, "static_permittivity_tensor": [[16.2, 0, 0], [0, 15.6, 0], [0, 0, 17.5]], "electronic_permittivity_tensor": [[4.48, 0, 0], [0, 4.62, 0], [0, 0, 4.08]], "born_charges_e": [{"site": "Ba", "mean": 2.63, "tensor": [[2.47, 0, 0], [0, 2.73, -0.08], [0, -0.21, 2.69]]}, {"site": "In1", "mean": 3.5, "tensor": [[3.44, 0, 0], [0, 3.58, 0], [0, 0, 3.49]]}, {"site": "In2", "mean": 2.85, "tensor": [[3.62, 0, 0], [0, 3.22, 0], [0, 0, 1.71]]}, {"site": "O1", "mean": -2.39, "tensor": [[-2.93, 0, 0], [0, -2.02, 0], [0, 0, -2.21]]}, {"site": "O2", "mean": -2.33, "tensor": [[-3.01, 0, 0], [0, -2.33, 0], [0, 0, -1.64]]}, {"site": "O3", "mean": -2.44, "tensor": [[-2.25, 0, 0], [0, -2.14, 0], [0, 0, -2.92]]}, {"site": "O4", "mean": -2.23, "tensor": [[-1.91, 0, 0], [0, -2.88, -0.22], [0, -0.28, -1.9]]}], "infrared_active_frequencies_cm-1": [81, 86, 94, 116, 132, 141, 152, 157, 162, 190, 201, 215, 235, 240, 272, 276, 366, 392, 566, 571, 584, 677], "permittivity_that_each_adds": [0.03, 0.85, 0.05, 0.59, 1.15, 0.83, 0.48, 0.04, 0.57, 0.92, 1.96, 0.01, 1.05, 0.29, 0.7, 1.76, 0.28, 0.0, 0.23, 0.14, 0.01, 0.11], "other_optical_frequencies_cm-1": [92, 217], "highest_polar_longitudinal_frequency_cm-1": 713}, "ground_state": {"method": "r²SCAN", "program": "dft", "energy_above_hull_meV_per_atom": 60, "magnetic_order": "none"}, "notes_on_the_results": {"notes": ["The k-mesh may be coarse for the vibrations. It wasn't refined further, since a small error in their forces would change the static permittivity by under 4%.", "Of the 12.0 that the ions add to the mean permittivity, 1.96 comes from the vibration at 201 cm⁻¹ (kinetic energy 85% O and 15% In), 1.76 from that at 276 cm⁻¹ (88% O) and 1.15 from that at 132 cm⁻¹ (51% In, 29% Ba and 20% O). The lowest vibration that adds 0.1 or more is at 86 cm⁻¹ (60% In, 26% Ba and 13% O), and adds 0.85. The polar vibrations' mean frequency, weighted by what each adds and taken over inverse squares, is 163 cm⁻¹.", "The lowest optical vibration's kinetic energy is 98% Ba, and the highest one's 92% O.", "The remaining notes are on the crystal's structure and ground state.", "Another structure of this formula, one from the Materials Project in space group Ima2, lies 59 meV per atom below the crystal."]}, "run_times": {"this_property": ["r²SCAN DFPT Γ-point phonons, permittivity and Born charges with their ground state (9 atoms, 100 k-points, further k-points of its own for the field's response): 29 s on 16 vCPUs (AMD EPYC)."]}}